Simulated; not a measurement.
{"material": "amorphous As₂₃Sb₆Te₇₁", "family": "chalcogenide glasses", "design": {"Ge": 0, "As": 23, "Sb": 6, "Si": 0, "Ga": 0, "chalcogens": {"Te": 100}}, "nominal_atomic_percent": {"As": 23, "Sb": 6, "Te": 71.0}, "method": "One small cell of this glass, which a learned potential quenched from the melt. r²SCAN-D3 in the DFT code relaxed the atoms without spin, in a cell whose volume the potential had set, and HSE06 was run on the result. A gap lies between a cell's highest filled and lowest empty levels at Γ. The gap without tail states leaves about four orbitals per hundred atoms out of each band. The formation energy is from the elements' crystals, with no correction. The quench is many orders of magnitude faster than any real melt's, and the glass has no hydrogen or pores, so a deposited film may be denser or lighter. This composition may crystallise or unmix when it is really melted. In tests r²SCAN-D3 lowered the potential's resting cells by 20 to 75 meV/atom, so the potential's structures are approximate. No glass with Sb and without Ge was compared with measurements. In such selenides this potential has given Sb four Se at 2.72 Å, where measured Ge–Ga–Sb–Se glasses have three at 2.58 Å, so this network may be its artefact.", "check_against_measurements": "None of these values has been checked against measurements.", "atoms_in_the_cell": {"As": 19, "Sb": 5, "Te": 59}, "shows_crystalline_order": false, "formation_energy_ev_per_atom": 0.1, "r2scan_gap_ev": 0.576, "r2scan_gap_without_tail_states_ev": 0.935, "hse06_gap_ev": 0.861, "hse06_gap_without_tail_states_ev": 1.239, "relaxation": {"converged": true, "steps": 23, "energy_change_ev": -3.187, "largest_force_left_ev_per_angstrom": 0.046}, "structure_from_the_learned_potential": {"cubic_cell_side_angstrom": 14.075, "positions_angstrom": {"As": [[5.114, 11.244, 10.566], [1.276, 3.345, 0.234], [13.693, 8.221, 11.692], [2.778, 10.47, 10.331], [1.702, 4.481, 9.022], [9.118, 1.415, 3.532], [6.479, 3.643, 4.661], [7.921, 7.057, 3.636], [3.519, 4.735, 7.314], [9.898, 2.284, 10.612], [11.261, 0.349, 11.533], [3.847, 9.855, 6.33], [8.072, 7.267, 7.422], [2.963, 11.346, 0.239], [6.615, 1.56, 3.294], [11.787, 7.967, 6.64], [7.583, 4.763, 2.716], [11.528, 5.659, 9.446], [13.335, 6.543, 7.965]], "Sb": [[1.554, 4.28, 4.105], [0.177, 0.706, 7.408], [9.341, 12.655, 5.071], [8.177, 6.5, 11.459], [6.28, 13.981, 13.948]], "Te": [[8.987, 11.229, 8.854], [9.387, 12.542, 12.046], [4.404, 7.456, 8.942], [6.425, 1.335, 7.603], [2.882, 2.552, 5.902], [12.576, 12.777, 8.537], [10.014, 13.849, 8.097], [8.536, 11.625, 2.524], [7.844, 4.97, 9.003], [6.146, 6.982, 5.579], [6.065, 8.723, 10.767], [12.42, 10.728, 0.934], [9.95, 8.333, 9.859], [1.353, 10.74, 6.517], [8.544, 8.691, 13.981], [11.911, 3.03, 9.089], [6.481, 8.087, 1.66], [8.46, 10.23, 6.328], [2.177, 6.488, 5.86], [0.025, 8.765, 9.146], [1.719, 12.851, 10.638], [9.971, 4.16, 12.612], [12.003, 11.49, 5.143], [3.831, 0.096, 9.098], [13.159, 7.679, 4.385], [13.129, 12.57, 2.874], [5.706, 3.306, 10.051], [5.565, 11.198, 13.919], [0.759, 7.157, 1.424], [5.138, 11.677, 7.894], [12.807, 5.734, 11.73], [7.169, 14.065, 11.264], [1.861, 13.306, 5.627], [0.702, 1.614, 2.178], [2.677, 2.538, 10.582], [3.712, 1.005, 13.675], [3.206, 6.184, 0.428], [10.054, 6.022, 6.193], [2.638, 9.846, 2.432], [13.581, 11.902, 12.679], [9.458, 13.968, 1.293], [0.155, 2.09, 12.275], [2.616, 9.27, 12.693], [13.295, 4.829, 1.127], [12.941, 4.065, 5.467], [12.527, 1.369, 5.255], [10.973, 8.803, 3.055], [4.58, 10.987, 4.037], [4.154, 4.663, 2.53], [8.459, 2.924, 6.33], [2.625, 6.268, 10.738], [10.001, 3.778, 2.797], [10.554, 6.982, 0.907], [11.85, 1.372, 13.869], [5.67, 4.689, 12.612], [11.571, 9.824, 11.822], [3.142, 0.288, 2.249], [6.126, 13.853, 5.213], [7.57, 3.039, 13.784]]}}, "structure_relaxed_by_dft": {"cubic_cell_side_angstrom": 14.075, "positions_angstrom": {"As": [[4.891, 10.781, 10.824], [1.572, 3.194, 13.777], [13.659, 8.358, 11.496], [2.487, 10.342, 10.254], [1.525, 4.11, 8.714], [9.096, 1.192, 3.416], [6.457, 3.537, 4.333], [8.117, 6.815, 3.811], [3.491, 4.655, 7.247], [9.785, 2.448, 10.498], [11.186, 0.576, 11.455], [4.233, 10.005, 6.537], [8.025, 7.234, 7.52], [2.422, 11.662, 0.689], [6.634, 1.345, 3.114], [11.746, 7.973, 6.752], [7.702, 4.7, 2.519], [11.347, 5.748, 9.426], [13.31, 6.553, 8.099]], "Sb": [[1.603, 4.471, 3.934], [0.626, 0.815, 7.272], [9.468, 12.572, 5.066], [8.141, 6.372, 11.665], [6.327, 14.036, 13.986]], "Te": [[9.342, 11.301, 8.785], [9.4, 12.692, 11.811], [3.455, 7.598, 8.796], [6.468, 1.441, 7.353], [3.043, 2.642, 5.523], [13.081, 13.068, 8.805], [10.314, 13.739, 7.924], [8.816, 11.439, 2.371], [7.926, 4.973, 9.101], [6.216, 6.802, 5.619], [5.624, 8.281, 10.365], [12.964, 10.762, 1.327], [9.726, 8.35, 10.47], [1.718, 10.75, 6.556], [8.863, 8.229, 0.119], [11.778, 3.123, 8.958], [6.663, 8.253, 2.002], [8.54, 10.2, 6.239], [2.288, 6.555, 5.825], [13.782, 9.011, 8.986], [1.551, 12.804, 10.805], [10.078, 4.255, 12.554], [12.38, 11.818, 5.179], [3.76, 14.045, 9.082], [13.318, 7.708, 4.654], [12.913, 13.162, 2.845], [5.535, 3.743, 10.005], [4.883, 10.83, 0.509], [0.851, 7.005, 1.553], [5.374, 11.656, 8.27], [12.378, 5.655, 11.862], [6.894, 13.735, 11.205], [2.16, 13.27, 5.507], [0.793, 2.087, 1.944], [2.69, 2.407, 10.361], [3.619, 0.728, 13.466], [3.892, 7.148, 1.438], [10.004, 6.058, 6.21], [1.827, 10.244, 2.823], [13.496, 12.27, 12.854], [9.413, 13.906, 1.118], [0.048, 2.005, 12.002], [1.914, 9.159, 12.525], [13.558, 4.583, 0.829], [13.104, 4.189, 5.267], [12.669, 1.434, 5.345], [11.369, 9.379, 3.386], [4.606, 10.611, 3.727], [4.312, 4.465, 1.786], [8.421, 2.979, 6.043], [1.939, 5.941, 10.553], [10.079, 3.544, 2.832], [10.966, 7.189, 1.51], [11.857, 1.572, 13.824], [5.36, 4.22, 12.913], [11.794, 10.192, 12.019], [3.005, 13.992, 1.992], [6.275, 13.755, 5.179], [7.394, 2.624, 13.89]]}}, "run_times": ["a learned potential's quench at 0.5 K/ps in LAMMPS, 4 melts to a run, 4 runs (400 atoms): 4,261 to 4,460 s each on 4 vCPUs (AMD EPYC, Intel Xeon).", "a learned potential's quench of 6 small cells in LAMMPS (82 atoms): 195 s on 4 vCPUs (AMD EPYC).", "r²SCAN-D3 relaxation, 6 runs (82 to 83 atoms): 242 to 472 s each on 16 vCPUs (AMD EPYC).", "r²SCAN-D3 single point, 6 runs (82 to 83 atoms): 11 to 26 s each on 16 vCPUs (AMD EPYC, Intel Xeon).", "HSE06 single point, 6 runs (82 to 83 atoms): 37 to 85 s each on 16 vCPUs (AMD EPYC, Intel Xeon)."]}